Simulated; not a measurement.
{"material": "amorphous SiO₂/largely crystalline HfO₂ with an oxide layer of 75% Ge and 25% Ce", "family": "dipole layers between amorphous silica and largely crystalline hafnia", "design": {"dopant": "Ge", "codopant": "Ce", "share": 25}, "added_cations_1e14_per_cm2": {"Ce": 1.81, "Ge": 5.44}, "method": "Learned potentials made this structure. NEP89 quenched the two films, and PET-MAD relaxed them, and then, with every mass set to 25 u, melted the middle of the stack at 5000 K, held it at 3200 K for 4.5 ps, cooled it to 1400 K in 9 ps and then to 100 K, and relaxed it. r²SCAN at 500 eV (PAW, Γ point, dipole correction) then relaxed it for up to 12 steps, towards 0.12 eV/Å. Atoms tagged 0 stayed where the potentials put them, and those tagged 2 moved as one body. The undoped stacks' and crystalline oxides' values were calculated beforehand in the DFT code, with the same PAW files. A threshold shift is the vacuum step of a blank, which is the same stack with a layer of HfO₂, less this stack's.", "check_against_measurements": "This method missed its check: for six elements, differences between mean shifts were 0.32 V off, where 0.25 was allowed and predicting no change gives 0.44. That supports a large change's direction, and not its size. The other quantities are unchecked. No measured shift was compared for Ce. No measured shift was compared for Ge.", "limits": "There is no silicon channel, gate metal or fixed charge, and the layer was put at the interface by hand. The potentials have no explicit long-range electrostatics. PET-MAD's energies favour large dipoles more than r²SCAN's do, so it probably exaggerates differences between layers. The slab's free faces can set its gap. The melt's height is fixed by an assumed volume for each oxide, which the added thickness mostly repeats.", "note": "This is one small glass. Its step scatters from glass to glass by 0.6 to 1.2 V, depending on the layer, so only the mean of many is a prediction. A state's shares are as the DFT code divides it among the atoms, and another division would give other shares.", "zero_of_the_shifts": "The blank only adds HfO₂ to HfO₂, which should shift nothing, yet its vacuum step lies 0.26 ± 0.05 V from that of the stack with no layer, for an unknown cause. So the zero of these shifts is unsure by about that much, and those from the blank were mostly more negative than the measured ones.", "threshold_shift_of_all_cells_V": {"mean": -0.281, "standard_error": 0.07, "cells": 121, "mean_from_the_stack_with_no_layer": -0.006}, "r2SCAN": {"vacuum_step_hafnia_less_silica_eV": -1.067, "slab_gap_eV": 1.604, "highest_filled_state_shares": {"O": 0.94, "Si": 0.0, "Hf": 0.05, "Ge": 0.0, "Ce": 0.01}, "lowest_empty_state_shares": {"O": 0.04, "Si": 0.0, "Hf": 0.0, "Ge": 0.0, "Ce": 0.96}, "threshold_shift_V": -0.577, "largest_force_left_eV_per_angstrom": 0.083, "dopants": {"Ce": {"effective_coordination_number": 4.05, "oxygen_bond_angstrom": 2.183, "share_of_its_oxygens_on_Si": 0.0, "share_of_its_oxygens_on_Hf": 0.5}, "Ge": {"effective_coordination_number": 3.96, "oxygen_bond_angstrom": 1.752, "share_of_its_oxygens_on_Si": 0.33, "share_of_its_oxygens_on_Hf": 0.38}}, "Si_O_Si_bridges": 44, "oxygens_on_one_Si": 8, "O_O_bonds": 0}, "structure_from_the_learned_potentials": {"cell_angstrom": [10.5, 10.5, 29.0], "elements": "O O O O O O Si Si Si O O O Si O Si Si Si Si O O O O O Si O O O Si O O Si O O O Si O O O Si O O Si O O O O O Si Si O Si O O O O O Si O O Si O Si O Si Si Si O O Si O O O O Hf Hf O Hf Hf O O Hf O O O Hf O O O O O O O Hf O Hf O O O O O Hf Hf O O O Hf Hf Hf O Hf O Hf O O O Hf O Hf O O O O O Hf O O O O O Hf O O Hf O Hf O O O Hf O O Hf Hf O O O O Ge O O O Ge Ge O O Ge O O Ce O O O O O Ce Ge Ge O", "tags": "110011000000110100011000011101011011011011000001000010111000010101010111122221121222212121222121212221222112111121121212212111122212111111112212111111111111111111111111", "positions_angstrom": [[0.664, 5.347, 11.925], [3.082, 5.728, 10.685], [2.245, 6.961, 5.849], [9.739, 0.756, 5.062], [0.682, 1.414, 10.926], [7.015, 10.23, 10.205], [4.377, 3.445, 6.63], [8.325, 4.834, 6.411], [2.793, 5.748, 6.777], [3.972, 4.904, 5.998], [1.731, 2.239, 8.7], [9.006, 8.667, 5.39], [4.406, 8.891, 14.03], [4.387, 9.444, 12.508], [6.05, 4.673, 8.638], [7.954, 0.309, 11.446], [5.438, 9.182, 6.467], [8.047, 7.608, 6.187], [8.058, 1.578, 6.833], [2.304, 3.381, 11.212], [3.8, 8.079, 10.257], [2.16, 9.079, 7.6], [0.265, 2.458, 6.639], [9.608, 6.411, 8.422], [4.755, 3.789, 8.191], [7.013, 3.915, 9.717], [0.853, 4.88, 15.946], [0.535, 10.326, 11.007], [3.973, 8.956, 5.791], [8.752, 4.34, 11.748], [6.451, 1.424, 6.711], [7.927, 1.924, 11.224], [6.48, 3.73, 17.787], [10.213, 9.863, 7.269], [9.985, 4.911, 10.884], [0.073, 3.772, 9.911], [1.187, 9.284, 5.192], [5.454, 6.003, 9.401], [3.106, 0.266, 16.14], [9.506, 5.06, 7.523], [9.447, 6.135, 9.992], [2.282, 4.9, 11.81], [5.422, 9.258, 8.11], [1.712, 4.614, 7.249], [3.032, 2.526, 6.517], [6.487, 8.022, 6.06], [5.645, 2.652, 5.999], [3.931, 6.6, 9.604], [9.346, 2.083, 5.973], [3.34, 6.514, 8.09], [2.411, 8.58, 6.064], [6.914, 4.845, 7.258], [7.296, 10.458, 12.875], [8.411, 7.38, 7.796], [0.421, 9.499, 9.658], [6.846, 1.37, 15.375], [1.26, 2.69, 10.18], [0.404, 7.352, 8.193], [8.251, 6.157, 5.474], [1.647, 2.975, 7.271], [6.047, 0.08, 5.907], [3.594, 9.465, 11.098], [5.942, 1.275, 8.244], [7.455, 3.466, 11.212], [10.173, 9.781, 5.648], [5.706, 10.456, 9.208], [8.738, 3.546, 5.489], [4.365, 0.072, 10.154], [0.667, 8.96, 8.213], [4.498, 0.726, 16.792], [2.022, 9.793, 11.519], [3.332, 9.712, 14.914], [2.016, 3.587, 20.385], [2.041, 4.431, 22.405], [9.038, 4.425, 22.411], [0.29, 0.29, 22.114], [0.295, 7.014, 23.507], [7.312, 7.984, 19.79], [5.588, 9.426, 20.332], [7.292, 5.54, 22.127], [7.842, 2.768, 16.507], [7.292, 0.291, 22.12], [5.544, 5.871, 23.938], [0.274, 3.011, 21.923], [3.791, 1.762, 23.506], [5.041, 4.555, 14.64], [2.039, 0.622, 23.924], [1.933, 9.451, 20.084], [5.538, 3.059, 23.891], [3.322, 1.238, 19.134], [2.05, 8.314, 23.87], [3.808, 8.264, 21.918], [0.286, 1.763, 23.506], [9.773, 7.381, 15.352], [3.799, 7.017, 23.506], [4.218, 9.063, 18.241], [9.045, 8.312, 23.884], [8.89, 3.23, 18.252], [2.045, 5.875, 23.93], [2.033, 3.061, 23.873], [5.545, 9.676, 22.402], [0.216, 8.002, 19.5], [9.041, 0.616, 23.931], [3.794, 0.291, 22.112], [5.549, 8.313, 23.881], [7.285, 2.823, 19.695], [5.474, 0.148, 18.507], [5.544, 4.426, 22.414], [10.09, 9.202, 17.69], [3.887, 3.062, 19.835], [2.07, 10.024, 17.212], [5.543, 5.416, 18.257], [5.536, 0.616, 23.929], [5.621, 4.235, 20.229], [7.251, 1.314, 18.041], [7.289, 1.763, 23.513], [5.57, 1.716, 19.855], [9.04, 9.676, 22.404], [5.88, 9.094, 14.733], [9.048, 5.869, 23.935], [3.799, 3.012, 21.925], [8.972, 4.268, 20.332], [3.796, 5.538, 22.122], [8.942, 0.276, 18.551], [8.842, 1.56, 20.152], [3.654, 4.564, 18.387], [8.621, 5.055, 16.459], [9.032, 3.06, 23.889], [7.287, 3.009, 21.928], [2.043, 9.68, 22.398], [9.134, 9.392, 20.138], [0.291, 5.537, 22.121], [3.846, 8.074, 19.81], [3.038, 6.104, 16.108], [0.059, 2.908, 19.838], [9.169, 6.883, 19.984], [2.147, 1.549, 15.705], [0.501, 1.09, 18.961], [1.902, 5.586, 17.661], [5.436, 6.876, 19.724], [0.289, 8.262, 21.921], [7.297, 7.016, 23.513], [9.232, 5.326, 18.439], [7.298, 8.261, 21.923], [9.49, 10.198, 11.573], [10.427, 2.708, 14.422], [7.405, 6.108, 14.025], [3.768, 5.764, 14.595], [5.607, 6.432, 16.535], [2.202, 6.965, 19.292], [4.202, 7.299, 13.888], [7.095, 10.394, 14.602], [1.997, 0.202, 18.808], [6.28, 3.88, 12.246], [8.237, 9.433, 15.575], [6.598, 4.547, 13.848], [0.154, 6.712, 17.921], [0.33, 10.176, 14.887], [7.405, 7.151, 15.943], [7.452, 6.462, 18.304], [0.592, 4.298, 18.494], [9.541, 1.342, 16.625], [7.837, 3.56, 14.575], [2.719, 5.063, 13.341], [9.979, 4.863, 14.62], [0.397, 1.392, 15.436], [9.978, 9.02, 15.882], [7.235, 9.35, 18.32]]}, "structure_after_r2SCAN": {"cell_angstrom": [10.5, 10.5, 29.0], "elements": "O O O O O O Si Si Si O O O Si O Si Si Si Si O O O O O Si O O O Si O O Si O O O Si O O O Si O O Si O O O O O Si Si O Si O O O O O Si O O Si O Si O Si Si Si O O Si O O O O Hf Hf O Hf Hf O O Hf O O O Hf O O O O O O O Hf O Hf O O O O O Hf Hf O O O Hf Hf Hf O Hf O Hf O O O Hf O Hf O O O O O Hf O O O O O Hf O O Hf O Hf O O O Hf O O Hf Hf O O O O Ge O O O Ge Ge O O Ge O O Ce O O O O O Ce Ge Ge O", "tags": "110011000000110100011000011101011011011011000001000010111000010101010111122221121222212121222121212221222112111121121212212111122212111111112212111111111111111111111111", "positions_angstrom": [[0.605, 5.314, 11.842], [3.065, 5.748, 10.7], [2.245, 6.961, 5.849], [9.739, 0.756, 5.062], [0.683, 1.392, 10.928], [7.074, 10.167, 10.096], [4.377, 3.445, 6.63], [8.325, 4.834, 6.411], [2.793, 5.748, 6.777], [3.972, 4.904, 5.998], [1.731, 2.239, 8.7], [9.006, 8.667, 5.39], [4.373, 8.625, 13.895], [4.442, 9.28, 12.423], [6.05, 4.673, 8.638], [7.97, 0.206, 11.374], [5.438, 9.182, 6.467], [8.047, 7.608, 6.187], [8.058, 1.578, 6.833], [2.273, 3.385, 11.148], [3.778, 8.088, 10.168], [2.16, 9.079, 7.6], [0.265, 2.458, 6.639], [9.608, 6.411, 8.422], [4.755, 3.789, 8.191], [7.042, 3.862, 9.654], [0.848, 4.442, 15.762], [0.563, 10.306, 11.015], [3.973, 8.956, 5.791], [8.705, 4.256, 11.717], [6.451, 1.424, 6.711], [7.897, 1.829, 11.215], [6.418, 3.355, 17.522], [10.213, 9.863, 7.269], [9.915, 4.858, 10.837], [0.0, 3.711, 9.873], [1.187, 9.284, 5.192], [5.451, 5.984, 9.422], [2.995, -0.036, 15.93], [9.506, 5.06, 7.523], [9.392, 6.109, 9.978], [2.225, 4.885, 11.766], [5.422, 9.258, 8.11], [1.712, 4.614, 7.249], [3.032, 2.526, 6.517], [6.487, 8.022, 6.06], [5.645, 2.652, 5.999], [3.926, 6.586, 9.601], [9.346, 2.083, 5.973], [3.34, 6.514, 8.09], [2.411, 8.58, 6.064], [6.914, 4.845, 7.258], [7.257, 10.179, 12.717], [8.411, 7.38, 7.796], [0.46, 9.504, 9.654], [6.76, 1.029, 15.166], [1.22, 2.669, 10.161], [0.404, 7.352, 8.193], [8.251, 6.157, 5.474], [1.647, 2.975, 7.271], [6.047, 0.08, 5.907], [3.616, 9.442, 11.053], [5.942, 1.275, 8.244], [7.42, 3.367, 11.152], [10.173, 9.781, 5.648], [5.726, 10.448, 9.192], [8.738, 3.546, 5.489], [4.408, 0.076, 10.163], [0.667, 8.96, 8.213], [4.384, 0.428, 16.587], [2.06, 9.791, 11.507], [3.24, 9.403, 14.726], [1.912, 3.176, 20.124], [1.93, 4.003, 22.145], [8.928, 3.996, 22.151], [0.179, -0.139, 21.853], [0.184, 6.586, 23.246], [7.187, 7.579, 19.54], [5.495, 9.014, 20.064], [7.182, 5.112, 21.866], [7.771, 2.387, 16.263], [7.182, -0.137, 21.86], [5.433, 5.442, 23.677], [0.163, 2.583, 21.662], [3.68, 1.333, 23.246], [4.857, 4.255, 14.474], [1.929, 0.193, 23.663], [1.812, 9.043, 19.837], [5.427, 2.631, 23.63], [3.199, 0.824, 18.936], [1.939, 7.886, 23.609], [3.698, 7.835, 21.657], [0.175, 1.334, 23.245], [9.749, 7.037, 15.083], [3.688, 6.588, 23.245], [4.093, 8.692, 17.989], [8.934, 7.883, 23.623], [8.817, 2.835, 18.001], [1.934, 5.446, 23.669], [1.922, 2.633, 23.612], [5.434, 9.248, 22.141], [0.1, 7.593, 19.299], [8.93, 0.188, 23.671], [3.683, -0.137, 21.851], [5.438, 7.884, 23.621], [7.183, 2.415, 19.441], [5.371, -0.243, 18.247], [5.433, 3.997, 22.154], [10.009, 8.807, 17.438], [3.772, 2.651, 19.579], [1.959, 9.681, 16.96], [5.432, 5.004, 18.002], [5.425, 0.188, 23.668], [5.515, 3.829, 19.959], [7.161, 0.908, 17.792], [7.178, 1.334, 23.253], [5.464, 1.315, 19.591], [8.929, 9.247, 22.144], [5.827, 8.788, 14.635], [8.937, 5.441, 23.675], [3.688, 2.584, 21.664], [8.849, 3.846, 20.081], [3.686, 5.11, 21.861], [8.838, -0.134, 18.294], [8.734, 1.145, 19.89], [3.555, 4.152, 18.11], [8.601, 4.767, 16.234], [8.921, 2.631, 23.628], [7.176, 2.581, 21.668], [1.932, 9.252, 22.137], [9.004, 8.976, 19.879], [0.18, 5.109, 21.86], [3.736, 7.684, 19.555], [2.913, 5.975, 16.003], [-0.05, 2.494, 19.584], [9.046, 6.471, 19.762], [2.032, 1.24, 15.496], [0.387, 0.68, 18.722], [1.804, 5.214, 17.477], [5.306, 6.474, 19.446], [0.178, 7.834, 21.66], [7.186, 6.588, 23.252], [9.139, 4.939, 18.223], [7.188, 7.832, 21.662], [9.516, 10.152, 11.553], [10.252, 2.38, 14.238], [7.218, 5.891, 13.911], [3.702, 5.581, 14.535], [5.511, 6.056, 16.287], [2.095, 6.555, 19.118], [4.162, 7.046, 13.705], [7.055, 10.051, 14.427], [1.881, -0.203, 18.573], [6.18, 3.751, 12.105], [8.212, 9.084, 15.357], [6.441, 4.324, 13.746], [0.05, 6.33, 17.71], [0.267, 9.844, 14.623], [7.342, 6.861, 15.823], [7.336, 6.061, 18.073], [0.482, 3.923, 18.292], [9.447, 0.949, 16.389], [7.683, 3.308, 14.407], [2.563, 4.957, 13.319], [9.94, 4.586, 14.448], [0.294, 1.053, 15.205], [9.959, 8.666, 15.629], [7.12, 8.902, 18.022]]}, "run_times": ["melt and quench of 2 cells with the learned potential PET-MAD, 64 runs (168 atoms): 2,099 to 6,248 s each on 4 vCPUs (AMD EPYC, Intel Xeon).", "r²SCAN relaxation, 127 runs (168 atoms): 336 to 10,335 s each on 16 vCPUs (AMD EPYC, Intel Xeon).", "HSE06 single point, 4 runs (168 atoms): 605 to 1,280 s each on 16 vCPUs (AMD EPYC, Intel Xeon)."]}